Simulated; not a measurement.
{"formula": "LiN3", "space_group": "C2/m", "property": "Bader charges", "method": {"name": "r²SCAN, with Bader's analysis of the density", "program": "our DFT code", "known_error": "In our tests on over 100 crystals, our DFT code's and VASP's mean charges of an element differed by 0.01 e in the median, and by about 0.3 e at most, in perchlorates, where our DFT code's match a calculation with all the electrons."}, "notes": ["Sites are numbered by element in the order of the structure's list, and are given only where an element's atoms differ by 0.05 e or more.", "A Bader charge is not an oxidation state: in a salt it's usually smaller, and in an alloy it also counts how the atoms share the space.", "Our own script averages the atoms' charges, and gives any maximum of the density on a bond between two like atoms of a non-metal or metalloid to those atoms.", "The remaining notes are on the crystal's structure and ground state.", "r²SCAN makes azides too stable beside N₂. So an azide can seem stable though the real one would release energy by giving off N₂.", "The gap in r²SCAN is typically 20 to 30% too narrow, by our tests."], "structure": {"cell": {"a": 5.541, "b": 3.296, "c": 4.849, "beta": 105.03}, "sites": [["Li", "2a", 0, 0, 0], ["N", "2d", 0, 0.5, 0.5], ["N", "4i", 0.3849, 0, 0.2605]], "relaxed_in": "r²SCAN", "starting_structure": "a calculated one from the Materials Project"}, "values": {"mean_charges_e": {"Li": 0.91, "N": -0.3}, "charges_of_unlike_sites_e": {"N1": -0.22, "N2": -0.35}, "mean_basin_volumes_Å3": {"Li": 3.3, "N": 13.2}}, "ground_state": {"method": "r²SCAN", "program": "our DFT code", "energy_above_hull_meV_per_atom": 52, "magnetic_order": "none"}, "run_times": {"this_property": ["Our DFT code, r²SCAN single point with Bader charges (4 atoms, 968 k-points): 5 s on 4 vCPUs (AMD EPYC)."]}}